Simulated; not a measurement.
{"formula": "Ca2Zn6Ga", "space_group": "P-3m1", "property": "relaxed structure and formation energy", "method": {"name": "r²SCAN", "program": "dft", "known_error": "On alloys and other crystals with few anions or none in our tests, it missed measured formation enthalpies by 0.05 eV per atom and volumes by 1.5% on average. Its competing phases and elements may have used any of our builds. Put on one zero, their energies agreed within 0.13 meV per atom in nine of ten, but about one magnetic run in fifty ended in another state."}, "notes": ["A learned potential took the relaxation's first steps, and DFT finished it. No distortion of lower symmetry was looked for, except any that an order of spins or orbitals brings, so the crystal may be unstable against one.", "The hull is built from a list of measured and predicted phases of these elements, in the same method. Most of those were relaxed by a learned potential and then loosely by DFT, which in a few left the potential's cell as it was.", "The states at the Fermi level are averaged over about 0.1 eV.", "The formation energy is relative to fcc Ca, hcp Zn and α-Ga.", "Our list of phases has no other structure of this formula, so none was compared."], "caution": "Some of these results are doubtful; see the notes after them.", "values": {"formation_energy_eV_per_atom": -0.276, "energy_above_hull_meV_per_atom": 63, "cohesive_energy_eV_per_atom": 2.04, "band_gap_eV": 0.0, "states_at_fermi_level_per_eV_per_atom": 0.34, "unenhanced_sommerfeld_coefficient_mJ_per_K2_per_mol_of_atoms": 0.8, "density_g_per_cm3": 5.47, "volume_Å3_per_atom": 18.29, "magnetic_order": "none", "dimensions_of_bonding": 3, "is_polar": false, "nearest_neighbours_Å": {"Zn–Zn": 2.55, "Zn–Ga": 2.69, "Ca–Zn": 3.08}, "neighbours": {"Ca": "12 Zn (6 at 3.08, 3 at 3.27 and 3 at 3.50 Å), 3 Ga at 3.34 Å and 3 Ca at 3.62 Å", "Zn": "6 Zn (2 at 2.55, 2 at 2.64 and 2 at 2.96 Å), 1 Ga at 2.69 Å and 4 Ca (2 at 3.08, 1 at 3.27 and 1 at 3.50 Å)", "Ga": "6 Zn at 2.69 Å and 6 Ca at 3.34 Å [icosahedron]"}, "lowest_mixture_of_other_formulas": [{"formula": "CaZn5", "space_group": "P6/mmm", "share_of_atoms": 0.667, "formation_energy_eV_per_atom": -0.263, "structure_is_from": "the Materials Project"}, {"formula": "CaZnGa", "space_group": "Imm2", "share_of_atoms": 0.333, "formation_energy_eV_per_atom": -0.49, "structure_is_from": "our own calculations"}], "energy_above_that_mixture_meV_per_atom": 63}, "structure": {"cell": {"a": 5.606, "c": 6.048}, "sites": [["Ca", "2d", "1/3", "2/3", 0.1348], ["Zn", "6i", 0.1762, 0.8238, 0.6563], ["Ga", "1a", 0, 0, 0]], "relaxed_in": "r²SCAN", "before_relaxation": {"source": "a calculated one from the Alexandria database", "space_group": "P-3m1", "cell": {"a": 5.746, "c": 5.994}, "sites": [["Ca", "2d", "1/3", "2/3", 0.1415], ["Zn", "6i", 0.1771, 0.8229, 0.6579], ["Ga", "1a", 0, 0, 0]]}}, "notes_on_the_results": {"notes": ["In a separate calculation of its elastic constants at 0 K, a strain lowered the structure's energy, so it came out mechanically unstable. These values are for it undistorted.", "No lower state came from starting with parallel spins."]}, "run_times": {"relaxation_and_ground_state": ["The learned potential PET-MAD, first guess at the structure, which DFT may not use (9 atoms): 14 s on 4 vCPUs (AMD EPYC).", "r²SCAN single point, 5 runs (9 atoms): from 9 s (243 k-points, light settings) to 18 s (600 k-points) on 4 vCPUs, summing to 69 s.", "r²SCAN relaxation (9 atoms, 288 k-points, 5 steps): 10 s on 16 vCPUs (AMD EPYC).", "r²SCAN single point with band energies (9 atoms, 336 k-points, bands at 189 k-points): 10 s on 16 vCPUs (AMD EPYC).", "Together these used 11 vCPU-minutes."]}}